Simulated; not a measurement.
{"formula": "AgNiF3", "space_group": "Pm-3m", "property": "band gap", "method": {"name": "HSE06, without phonons or spin–orbit coupling", "program": "dft", "known_error": "In our tests on 44 magnetic insulators of 3d metals, HSE06 missed the measured gap, mostly an edge of absorption, by 0.7 eV on average, and was usually too wide."}, "notes": ["Whether the gap is direct is judged in the zone of the magnetic cell, which is twice as large as the crystal's primitive cell and folds its bands.", "Excitations within a partly filled d shell can absorb light far below this gap.", "The remaining notes are on the crystal's structure and ground state.", "r²SCAN+U can choose the wrong magnetic order, or give one to a crystal that really has none."], "caution": "The crystal's structure or ground state is in some doubt; see the notes after the results.", "structure": {"cell": {"a": 3.948}, "sites": [["Ag", "1a", 0, 0, 0], ["Ni", "1b", 0.5, 0.5, 0.5], ["F", "3c", 0, 0.5, 0.5]], "relaxed_in": "r²SCAN+U (U = 2.4 eV on Ni)", "starting_structure": "a calculated one from the Alexandria database"}, "values": {"band_gap_eV": 3.62, "gap_type": "indirect", "least_direct_gap_eV": 3.7, "sizes_of_the_largest_moments_within_atomic_spheres_μB": {"Ni": 1.74}}, "ground_state": {"method": "r²SCAN+U", "program": "dft", "energy_above_hull_meV_per_atom": 27, "band_gap_eV": 2.44, "magnetic_order": "antiferromagnetic"}, "notes_on_the_results": {"notes": ["The remaining notes are on the crystal's structure and ground state.", "The crystal lies 27 meV per atom above another structure of this formula, one from our own calculations in space group Pnma."]}, "run_times": {"this_property": ["HSE06 single point (10 atoms, 4×4×4 k-mesh, spin-polarised): 17 s on 16 vCPUs (AMD EPYC)."]}}